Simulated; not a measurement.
{"formula": "CaVSbO6", "space_group": "P-31c", "property": "Seebeck coefficient against doping and temperature", "of": {"carriers": "holes"}, "method": {"name": "Boltzmann equation at a constant relaxation time, on HSE06's bands with spin–orbit coupling, as our own script fitted them to its levels and r²SCAN's", "program": "The DFT code and BoltzTraP2 26.3.1", "known_error": "In our only tests with gaps over 1 eV in r²SCAN, on three oxides and TiCoSb, whose gaps reach 2.2 eV, it fell short of all 14 measured coefficients, typically by a third. Our checks add no k-points between the lines that a note describes, so a value can occasionally be off by several times what they show, above all where many bands cross near an edge, as in a supercell."}, "notes": ["Each mass is that of one parabolic band with as many holes and the same conductivity or Seebeck coefficient.", "The values without an axis are for grains of all orientations side by side.", "While one sign of carrier conducts, the coefficient depends on how the relaxation time changes with energy, and not on its length. The second set of values has scattering in proportion to the density of states, which in doped crystals missed measurements by more, nearly always falling short, and sometimes had the wrong sign.", "Doping only moves the Fermi level in the static crystal's bands, which is crude at 10²¹ per cm³. Phonon drag and polarons are left out, and whether the crystal can be so doped or so heated isn't calculated.", "The remaining notes are on the crystal's structure and ground state.", "In our tests on thirteen oxides of pentavalent V, the gap in r²SCAN was from 13% narrower than the measured one to 30% wider, and more often wider."], "caution": "Some of these results are doubtful; see the notes after them.", "values": {"net_doping_per_cm3": [1e+18, 1e+19, 1e+20, 1e+21], "seebeck_coefficient_microvolt_per_K": {"300 K": [802, 603, 405, 204], "600 K": [853, 655, 456, 258], "900 K": [888, 689, 491, 292]}, "seebeck_coefficient_with_scattering_by_density_of_states_microvolt_per_K": {"300 K": [797, 598, 400, 199], "600 K": [846, 648, 450, 251], "900 K": [884, 685, 487, 289]}, "seebeck_coefficient_by_axis_microvolt_per_K": {"a": {"300 K": [796, 597, 399, 197], "600 K": [847, 648, 450, 251], "900 K": [886, 687, 489, 291]}, "c": {"300 K": [811, 613, 414, 215], "600 K": [862, 664, 466, 267], "900 K": [890, 692, 493, 294]}}, "conductivity_over_relaxation_time_1e18_per_ohm_m_s": {"300 K": [0.0057, 0.057, 0.57, 5.4], "600 K": [0.004, 0.04, 0.4, 3.8], "900 K": [0.0031, 0.031, 0.31, 3.0]}, "conductivity_over_relaxation_time_by_axis_1e18_per_ohm_m_s": {"a": {"300 K": [0.0052, 0.052, 0.52, 4.9], "600 K": [0.0034, 0.034, 0.34, 3.2], "900 K": [0.0026, 0.026, 0.26, 2.5]}, "c": {"300 K": [0.0067, 0.067, 0.67, 6.4], "600 K": [0.0051, 0.051, 0.51, 4.9], "900 K": [0.004, 0.04, 0.4, 3.9]}}, "fermi_level_below_the_valence_band_top_eV": {"300 K": [-0.2, -0.14, -0.08, -0.01], "600 K": [-0.43, -0.31, -0.2, -0.07], "900 K": [-0.69, -0.51, -0.33, -0.14]}, "conductivity_mass_in_electron_masses": {"300 K": [4.9, 4.9, 4.9, 5.2], "600 K": [7.1, 7.1, 7.1, 7.4], "900 K": [9.2, 9.2, 9.2, 9.5]}, "seebeck_mass_in_electron_masses": {"300 K": [11, 11, 11, 10], "600 K": [8.1, 8.1, 8.1, 7.8], "900 K": [7.0, 7.0, 7.0, 6.9]}, "highest_power_factor_over_relaxation_time_1e10_W_per_m_K2_s": {"300 K": 23, "600 K": 25, "900 K": 25}, "doping_at_that_power_factor_per_cm3": {"300 K": 1e+21, "600 K": 1e+21, "900 K": 1e+21}, "seebeck_coefficient_at_that_power_factor_microvolt_per_K": {"300 K": 204, "600 K": 258, "900 K": 292}, "gap_of_these_bands_eV": 3.17}, "structure": {"cell": {"a": 5.121, "c": 9.995}, "sites": [["Ca", "2b", 0, 0, 0], ["V", "2c", "1/3", "2/3", 0.25], ["Sb", "2d", "2/3", "1/3", 0.25], ["O", "12i", 0.0143, 0.3825, 0.1435]], "relaxed_in": "r²SCAN", "starting_structure": "a calculated one from the Alexandria database"}, "ground_state": {"method": "r²SCAN", "program": "dft", "energy_above_hull_meV_per_atom": 87, "magnetic_order": "none"}, "notes_on_the_results": {"notes": ["The bands are r²SCAN's, corrected by a fit to HSE06's own levels at 38 k-points. Near the edges the fit misses a point that is left out of it by about 3 meV, on average.", "The bands have a gap of 3.17 eV, against a gap of 2.06 eV in r²SCAN with spin–orbit coupling.", "Within 0.3 eV of their top, the valence bands have maxima at a point near k = (0.2, 0.2, 0) (one valley), at Γ (one valley, shared by 2 bands, 0.06 eV lower), at A (one valley, 0.16 eV lower), at Γ (one valley, 0.23 eV lower) and further off at other points. Here k is in the reciprocal axes of the conventional cell. Valleys with a barrier of under 15 meV between them count as one. Where two bands cross, the interpolation can make the crossing look like a valley.", "The sums count the calculated bands' states within 1.2 eV of the band edges, with BoltzTraP2's limit on the Fermi function's argument (fd._FD_XMAX) set to 60. For the second set, our script finds the mean squared velocity at each energy in bins of 0.005 meV, on up to eight randomly shifted k-meshes.", "BoltzTraP2 interpolated the bands from 321 k-points that symmetry leaves distinct, and misses further points near the edges by about 3 meV. The crystal's lattice planes lie up to 10.0 Å apart, so each k-point near a band edge was put on a line of 16 across the zone, at right angles to those planes. As a check, the sums were repeated with lines of half as many, and with a Fourier series that is smoother from one line to the next, each time with other random shifts. That changes the given tables of Seebeck coefficients and conductivities by 5% or less, with a coefficient's size taken as at least 86 μV/K and at most 500.", "The highest power factor is sought among the dopings of 10¹⁷ to 10²¹ per cm³ that give the coefficient the carriers' own sign, and leave the Fermi level within 0.5 eV of the gap. At 300, 600 and 900 K it is still rising at one of those limits."]}, "run_times": {"this_property": ["r²SCAN+SOC single point with band energies, 3 runs (18 atoms, 48 k-points): from 24 s (bands at 35 k-points) to 54 s (bands at 91 k-points) on 16 vCPUs (Intel Xeon), summing to 1.9 min.", "Gaussian-process model of a hybrid's correction to the bands, 3 runs: 1 s each on 4 vCPUs (AMD EPYC), summing to 3 s.", "HSE06+SOC single point with band energies, 4 runs (18 atoms, 32 k-points, light settings): from 85 s (bands at 6 k-points) to 2.1 min (bands at 9 k-points) on 32 vCPUs (Intel Xeon), summing to 7.2 min.", "r²SCAN+SOC single point with band energies, 3 runs (18 atoms, 48 k-points): from 66 s to 68 s (both of those: bands at 80 k-points) on 16 vCPUs (Intel Xeon), summing to 3.4 min.", "BoltzTraP2, band interpolation and Boltzmann transport, 3 runs (18 atoms, 22 bands): from 25 s to 28 s (both of those: 321 irreducible k-points) on 4 vCPUs (AMD EPYC), summing to 79 s.", "BoltzTraP2, band interpolation and search for valleys (18 atoms, 22 bands, 86 irreducible k-points): 3 s on 4 vCPUs (AMD EPYC).", "Together these used 5.3 vCPU-hours."]}}